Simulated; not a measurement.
{"formula": "YRuIn4", "space_group": "Pmma", "property": "Bader charges", "method": {"name": "r²SCAN, with Bader's analysis of the density", "program": "our DFT code", "known_error": "In our tests on over 100 crystals, our DFT code's and VASP's mean charges of an element differed by 0.01 e in the median, and by about 0.3 e at most, in perchlorates, where our DFT code's match a calculation with all the electrons."}, "notes": ["Sites are numbered by element in the order of the structure's list, and are given only where an element's atoms differ by 0.05 e or more.", "A Bader charge is not an oxidation state: in a salt it's usually smaller, and in an alloy it also counts how the atoms share the space.", "Our own script averages the atoms' charges, and gives any maximum of the density on a bond between two like atoms of a non-metal or metalloid to those atoms.", "Electrons between the atoms, as in an electride, count as an atom's unless the density has a maximum there."], "structure": {"cell": {"a": 8.594, "b": 4.305, "c": 7.308}, "sites": [["Y", "2e", 0.25, 0, 0.3988], ["Ru", "2e", 0.25, 0, 0.7975], ["In", "2a", 0, 0, 0], ["In", "2f", 0.25, 0.5, 0.0629], ["In", "4j", 0.0637, 0.5, 0.6833]], "relaxed_in": "r²SCAN", "starting_structure": "a calculated one from the Alexandria database"}, "values": {"mean_charges_e": {"Y": 1.61, "Ru": -1.04, "In": -0.14}, "charges_of_unlike_sites_e": {"In1": 0.12, "In2": -0.25, "In3": -0.22}, "mean_basin_volumes_Å3": {"Y": 18.2, "Ru": 21.4, "In": 23.9}}, "ground_state": {"method": "r²SCAN", "program": "our DFT code", "energy_above_hull_meV_per_atom": 32, "magnetic_order": "none"}, "run_times": {"this_property": ["Our DFT code, r²SCAN single point with Bader charges (12 atoms, 320 k-points): 55 s on 4 vCPUs (AMD EPYC)."]}}